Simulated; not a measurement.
{"formula": "Ti6CoZn", "space_group": "I4/mmm", "property": "plasma frequency and Fermi velocity", "method": {"name": "r²SCAN", "program": "The DFT code and BoltzTraP2 26.3.1", "known_error": "In our tests on 28 metals, its plasma frequencies missed the measured ones by 13% in the median and were mostly too high, most of all in the magnets Fe and FeSn, at 1.7 and 2.6 times the measured."}, "notes": ["BoltzTraP2 interpolated the bands from 980 irreducible k-points. The sums over the Fermi surface are at 300 K, without spin–orbit coupling. The plasma frequency is Drude's, unscreened. All electrons are taken to have one mean free path λ, which isn't calculated. Correlations that make electrons heavier are left out.", "These are the figures of the magnetic order that is given, and can change much with that order.", "The remaining notes are on the crystal's structure and ground state.", "r²SCAN puts the magnetic metals Cr, Fe and Co too low in energy beside many of their compounds, so one that has been made can seem unstable, most of all where that element is among its competing phases.", "r²SCAN can give a metal moments that are too large, or that the real one lacks, and can choose the wrong order."], "caution": "The crystal's structure or ground state is in some doubt; see the notes after the results.", "values": {"plasma_frequency_eV": 2.19, "rms_fermi_velocity_1e5_m_per_s": 1.93, "resistivity_times_mean_free_path_1e-16_ohm_m2": 21.9, "lowest_plasma_frequency_eV": 1.7, "highest_plasma_frequency_eV": 2.39, "resistivity_times_mean_free_path_along_best_axis_1e-16_ohm_m2": 18.9, "resistivity_times_mean_free_path_along_worst_axis_1e-16_ohm_m2": 32.0}, "structure": {"cell": {"a": 4.152, "c": 14.672}, "sites": [["Ti", "4e", 0, 0, 0.25], ["Ti", "8g", 0, 0.5, 0.115], ["Co", "2a", 0, 0, 0], ["Zn", "2b", 0, 0, 0.5]], "relaxed_in": "r²SCAN", "starting_structure": "a calculated one from the Alexandria database"}, "ground_state": {"method": "r²SCAN", "program": "dft", "energy_above_hull_meV_per_atom": 60, "magnetic_order": "antiferromagnetic", "kind_of_order_is_decided_in_this_method": false}, "notes_on_the_results": {"notes": ["The plasma frequency is 2.39 eV in the ab plane and 1.70 along c, with a root mean square of 2.19. On their own k-mesh, these sums have 0.78 states per eV and atom at the Fermi level.", "The resistivity times λ is 18.9 × 10⁻¹⁶ Ω m² in the ab plane and 32.0 along c, with a harmonic mean of 21.9.", "The remaining notes are on the crystal's structure and ground state.", "The magnetic order is undecided, since the lowest states are too close to rank with confidence."]}, "run_times": {"this_property": ["r²SCAN single point with band energies, 8 runs (16 atoms, 400 k-points, spin-polarised): from 34 s (bands at 62 k-points) to 95 s (bands at 320 k-points) on 16 vCPUs, summing to 9.1 min.", "BoltzTraP2, band interpolation and Boltzmann transport, 4 runs (16 atoms, 28 bands): from 6 s (62 irreducible k-points) to 10 s (980 irreducible k-points) on 4 vCPUs (AMD EPYC), summing to 31 s.", "Together these used 2.5 vCPU-hours."]}}